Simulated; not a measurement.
{"formula": "ScVO4", "space_group": "Cmcm", "property": "lattice thermal conductivity", "of": {"temperature_K": 300}, "method": {"name": "the phonons' Boltzmann equation with three-phonon, four-phonon and isotope scattering, and wave-like tunnelling between branches, on forces from r²SCAN", "program": "The DFT code, phono3py 4.13 and FourPhonon 1.3, with our own scripts for the force constants", "known_error": "In our test of r²SCAN near 300 K on 44 crystals that are bonded in three dimensions, it lay typically 13% above single crystals' measured values and 50% above polycrystals', and one in ten was off by a factor of 2."}, "notes": ["The conductivity is a mean over directions, for the perfect lattice as it is at 0 K, whether or not that survives to this temperature.", "The force constants were fitted to the forces in 118 randomly displaced supercells, with Born charges found by perturbation theory with r²SCAN.", "The strongest bonds set the cubic forces' share, which says little of a loosely held atom.", "The carriers' medians are weighted by the heat that each mode carries, and that of the free path needn't be the product of the other two. These medians follow whichever modes still carry the heat, so more scattering can raise them.", "Branches are counted from the lowest at each wavevector.", "The phonons' mesh has 630 wavevectors, and a listed mode's share of the heat is that of all its equivalent wavevectors together. The modes nearest Γ also stand for the longer waves that the mesh misses, so their shares, and those of the lowest frequencies, depend on the mesh.", "Tunnelling between branches is in the conductivity, and is left out of the shares of the heat and of the medians.", "The crystal is taken as perfectly ordered, and any mixing of its elements on one kind of site, as in a solid solution, would usually lower the conductivity, and greatly if their masses differ widely.", "An element's sites are numbered in the order in which the structure lists them.", "Wavevectors q are in the reciprocal axes of the conventional cell.", "The remaining notes are on the crystal's structure and ground state.", "In our tests on thirteen oxides of pentavalent V, the gap in r²SCAN was from 13% narrower than the measured one to 30% wider, and more often wider."], "values": {"conductivity_W_per_m_K": 10, "conductivity_by_axis_W_per_m_K": {"a": 13, "b": 7.3, "c": 11}, "isotopically_pure_conductivity_W_per_m_K": 10, "conductivity_in_100_nm_grains_W_per_m_K": 7.0, "conductivity_by_axis_within_one_100_nm_grain_W_per_m_K": {"a": 8.7, "b": 4.6, "c": 7.6}, "frequency_below_which_heat_is_carried_in_100_nm_grains_cm-1": {"50%": 107, "90%": 304}, "percent_of_heat_by_the_lowest_three_branches_in_100_nm_grains": 58, "lattice_thermal_diffusivity_mm2_per_s": 4.4, "isochoric_heat_capacity_MJ_per_m3_K": 2.32, "heat_carriers": {"median_free_path_nm": 31, "median_speed_km_per_s": 3.4, "median_lifetime_ps": 8.5, "percent_of_heat_capacity_that_carries_half_the_heat": 1.7}, "frequency_below_which_heat_is_carried_cm-1": {"50%": 86, "90%": 248}, "percent_of_heat_by_frequency_cm-1": {"0 to 50": 24, "50 to 100": 35, "100 to 150": 17, "150 to 200": 8, "200 to 250": 5, "250 to 300": 3, "300 to 350": 2, "over 350": 5}, "percent_of_heat_by_branch": {"1": 24, "2": 25, "3": 21, "4": 4, "5": 5, "6": 2, "7 to 36": 19}, "modes_that_carry_the_most_heat": [{"branch": 3, "at": "q = (1/9, 0, 0)", "equivalent_wavevectors": 2, "frequency_cm-1": 52, "speed_km_per_s": 7.8, "lifetime_ps": 35, "percent_of_heat": 2.8}, {"branch": 3, "at": "q = (1/9, 1/5, 0)", "equivalent_wavevectors": 4, "frequency_cm-1": 67, "speed_km_per_s": 6.9, "lifetime_ps": 19, "percent_of_heat": 2.4}, {"branch": 2, "at": "q = (1/9, 0, 1/7)", "equivalent_wavevectors": 4, "frequency_cm-1": 39, "speed_km_per_s": 3.8, "lifetime_ps": 61, "percent_of_heat": 2.3}, {"branch": 2, "at": "q = (1/9, 1/5, 1/7)", "equivalent_wavevectors": 8, "frequency_cm-1": 49, "speed_km_per_s": 3.8, "lifetime_ps": 28, "percent_of_heat": 1.9}, {"branch": 3, "at": "q = (0, 1/5, 0)", "equivalent_wavevectors": 2, "frequency_cm-1": 45, "speed_km_per_s": 5.6, "lifetime_ps": 35, "percent_of_heat": 1.9}, {"branch": 1, "at": "q = (1/9, 1/5, 0)", "equivalent_wavevectors": 4, "frequency_cm-1": 36, "speed_km_per_s": 3.5, "lifetime_ps": 53, "percent_of_heat": 1.7}, {"branch": 3, "at": "q = (1/9, 1/5, 1/7)", "equivalent_wavevectors": 8, "frequency_cm-1": 82, "speed_km_per_s": 6.0, "lifetime_ps": 8.6, "percent_of_heat": 1.5}, {"branch": 3, "at": "q = (0, 0, 1/7)", "equivalent_wavevectors": 2, "frequency_cm-1": 49, "speed_km_per_s": 6.2, "lifetime_ps": 24, "percent_of_heat": 1.5}], "heat_capacity_weighted_anharmonic_linewidth_percent_of_frequency": 1.4, "cubic_forces_at_classical_thermal_displacements_percent_of_harmonic": 14, "four_phonon_percent_of_heat_carrying_phonons_scattering": 7, "tunnelling_percent_of_conductivity": 3}, "structure": {"cell": {"a": 5.682, "b": 8.43, "c": 6.518}, "sites": [["Sc", "4a", 0, 0, 0], ["V", "4c", 0, 0.3599, 0.25], ["O", "8f", 0, 0.2449, 0.0433], ["O", "8g", 0.24, 0.9752, 0.25]], "relaxed_in": "r²SCAN", "starting_structure": "a calculated one from the Open Quantum Materials Database"}, "ground_state": {"method": "r²SCAN", "program": "dft", "energy_above_hull_meV_per_atom": 13, "magnetic_order": "none"}, "notes_on_the_results": {"notes": ["The conductivity would be 8% higher without four-phonon scattering, and unchanged in the relaxation-time approximation.", "Our own correction for the longest sound waves, which phono3py's mesh samples poorly, gives 12% of the conductivity.", "The grains' walls are taken to scatter every phonon. The conductivity in grains includes 0.30 W/(m K) of tunnelling, which was calculated again with the walls' scattering added to the modes' widths. The values by axis within one grain include tunnelling.", "By the fitted force constants, the lowest optical mode at Γ is 142 cm⁻¹, with 50% of its kinetic energy on Sc and 48% on O (45% on O1); and the lowest mode of the waves that double the cell, at q = (1/2, 1/2, 0), is 78 cm⁻¹, moving the atoms mostly along b, with 39% of its kinetic energy on O (23% on O1 and 16% on O2), 32% on V and 29% on Sc. A mode can be low because its atoms are heavy, so these shares needn't show which atom is held most loosely.", "A separate calculation of its harmonic spectrum, by frozen waves, found no imaginary mode at its own wavevectors.", "The remaining notes are on the crystal's structure and ground state.", "The crystal lies 13 meV per atom above another structure of this formula, a measured one (COD 4501809) in space group I4_1/amd."]}, "run_times": {"this_property": ["Drawing of randomly displaced supercells: 3 s on 4 vCPUs (Intel Xeon).", "r²SCAN single point, 78 runs: from 12 s (36 atoms, 6 k-points) to 37 s (48 atoms, 2×2×2 k-mesh) on 4 vCPUs (AMD EPYC), summing to 29 min.", "r²SCAN single point, 44 runs: from 8 s (60 atoms, 2×2×2 k-mesh) to 20 s (60 atoms, 6 k-points) on 16 vCPUs, summing to 8.1 min.", "r²SCAN DFPT permittivity and Born charges with their ground state (12 atoms, 60 k-points, further k-points of its own for the field's response): 11 s on 16 vCPUs (AMD EPYC).", "phono3py and FourPhonon, phonon Boltzmann transport with three-phonon scattering and randomly sampled four-phonon processes, after a fit of force constants to given forces (12 atoms, 630 three-phonon q-points): 2.7 min on 16 vCPUs (Intel Xeon).", "Together these used 4.8 vCPU-hours."]}}